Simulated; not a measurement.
{"formula": "AgGa2O2(PO4)", "space_group": "C2/c", "property": "electric field gradients and quadrupole couplings", "method": {"name": "r²SCAN", "program": "dft", "known_error": "In our tests on 74 crystals, 83 quadrupole couplings of various elements lay typically 10% from the measured ones, and within 25% four times in five, though small ones can be far off."}, "notes": ["The gradients are for atoms at rest. Vzz is the tensor's principal value of largest size. A coupling is the size of eQVzz/h, for the isotope's tabulated quadrupole moment Q (Stone, IAEA, INDC(NDS)-0833, 2021). A site's number counts its element's sites in the structure's order.", "The remaining notes are on the crystal's structure and ground state.", "r²SCAN puts Cu's and Ag's filled d levels too high, so such a compound's gap is typically 0.8 to 1.5 eV too narrow, and can close."], "caution": "Some of these results are doubtful; see the notes after them.", "structure": {"cell": {"a": 8.742, "b": 11.152, "c": 5.715, "beta": 114.52}, "sites": [["Ag", "4e", 0, 0.099, 0.25], ["Ga", "8f", 0.1313, 0.4197, 0.153], ["P", "4e", 0, 0.8052, 0.25], ["O", "8f", 0.0889, 0.2676, 0.9956], ["O", "8f", 0.1264, 0.1104, 0.7052], ["O", "8f", 0.1266, 0.4418, 0.4725]], "relaxed_in": "r²SCAN", "starting_structure": "a calculated one from the Alexandria database"}, "values": {"sites": {"Ag": {"Vzz_1e21_V_per_m2": -8.15, "asymmetry": 0.63}, "Ga": {"Vzz_1e21_V_per_m2": -4.33, "asymmetry": 0.82, "Vzz_axis": "at 43° to its shortest bond (to O)", "isotope": "69Ga", "quadrupole_coupling_size_MHz": 17.9, "highest_NQR_line_MHz": 9.92}, "P": {"Vzz_1e21_V_per_m2": 0.21, "asymmetry": 0.31}, "O1": {"Vzz_1e21_V_per_m2": 11.6, "asymmetry": 0.45, "isotope": "17O", "quadrupole_coupling_size_MHz": 7.16, "highest_NQR_line_MHz": 2.07}, "O2": {"Vzz_1e21_V_per_m2": 9.62, "asymmetry": 0.44, "isotope": "17O", "quadrupole_coupling_size_MHz": 5.96, "highest_NQR_line_MHz": 1.73}, "O3": {"Vzz_1e21_V_per_m2": 7.02, "asymmetry": 0.66, "isotope": "17O", "quadrupole_coupling_size_MHz": 4.35, "highest_NQR_line_MHz": 1.22}}}, "ground_state": {"method": "r²SCAN", "program": "dft", "energy_above_hull_meV_per_atom": 75, "magnetic_order": "none"}, "notes_on_the_results": {"notes": ["By Löwdin's projections, Ga's p orbital along the axis of Vzz holds 0.41 electrons, and the two across it 0.42 each on average. These counts move charge from anions to cations, so they compare only between sites with like neighbours, and to about 0.03 electron. In our tests an imbalance of under 0.2 electron followed the gradient poorly.", "Where the asymmetry is near 1, Vzz's sign and axis say little."]}, "run_times": {"this_property": ["r²SCAN single point with electric field gradients (20 atoms, 175 k-points): 9 s on 16 vCPUs (AMD EPYC).", "r²SCAN single point (20 atoms, 175 k-points): 15 s on 16 vCPUs (AMD EPYC).", "Together these used 6.4 vCPU-minutes."]}}